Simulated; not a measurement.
{"formula": "Hg3Te2Cl2", "space_group": "I2_13", "property": "electric field gradients and quadrupole couplings", "method": {"name": "r²SCAN+rVV10", "program": "dft", "known_error": "These runs use's own PAW data, which differ from the ground state's."}, "notes": ["The gradients are for atoms at rest. Vzz is the tensor's principal value of largest size. A coupling is the size of eQVzz/h, for the isotope's tabulated quadrupole moment Q (Stone, IAEA, INDC(NDS)-0833, 2021).", "Spin–orbit coupling is left out, which can move the gradients at and beside Hg and Te. In our tests it moved some heavy elements' by next to nothing, and Bi's in Bi₂Se₃ by over half.", "We haven't compared a gradient at Hg with measurement, so the known error doesn't cover it.", "The remaining notes are on the crystal's structure and ground state.", "The gap in r²SCAN+rVV10 is typically 20 to 30% too narrow, by our tests."], "structure": {"cell": {"a": 9.312}, "sites": [["Hg", "12b", 0.3129, 0, 0.25], ["Te", "8a", 0.2861, 0.2861, 0.2861], ["Cl", "8a", 0.0272, 0.0272, 0.0272]], "relaxed_in": "r²SCAN+rVV10", "starting_structure": "a measured one from the Crystallography Open Database"}, "values": {"sites": {"Hg": {"Vzz_1e21_V_per_m2": -50.7, "asymmetry": 0.27, "Vzz_axis": "towards a neighbouring Te", "isotope": "201Hg", "quadrupole_coupling_size_MHz": 474, "highest_NQR_line_MHz": 240}, "Te": {"Vzz_1e21_V_per_m2": -11.1, "asymmetry": 0.0}, "Cl": {"Vzz_1e21_V_per_m2": -2.55, "asymmetry": 0.0, "isotope": "35Cl", "quadrupole_coupling_size_MHz": 5.05, "highest_NQR_line_MHz": 2.52}}}, "ground_state": {"method": "r²SCAN+rVV10", "program": "dft", "energy_above_hull_meV_per_atom": 0, "magnetic_order": "none"}, "notes_on_the_results": {"notes": ["The remaining notes are on the crystal's structure and ground state.", "An estimate puts this formula's other structure higher. It rests on a stored DFT result in the DFT code's r²SCAN, shifted by a fit to the scale of the DFT code's r²SCAN+rVV10. Only the shift depends on a structure that a learned potential relaxed."]}, "run_times": {"this_property": ["r²SCAN+rVV10 single point with electric field gradients (14 atoms, 5×5×5 k-mesh): 33 s on 4 vCPUs (Intel Xeon)."]}}